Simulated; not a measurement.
{"formula": "CsNaTe", "space_group": "P4/nmm", "property": "electronic permittivity and Born charges", "method": {"name": "HSE06 perturbation theory, with the ions held, on the structure from r²SCAN+rVV10", "program": "dft", "known_error": "In our tests of HSE06 on 19 crystals without moments, the electronic permittivity was typically 2% from the measured one, and at worst 35% too low."}, "notes": ["Those differ slightly, which adds to the error of any difference between the runs, and can by itself fail a check.", "The indices and the reflectance, at normal incidence, hold well below the gap and above the vibrations, and the polarisability is by Clausius and Mossotti's relation. A single permittivity is a mean over directions, and the single index and the reflectance follow from the mean electronic permittivity. The principal indices are listed lowest first, and the birefringence is their spread.", "Tensors have x along a and y in the plane of a and b, and a Born tensor is that of the atom at its site's listed position, with a row for each direction of the field.", "The structure's stability wasn't tested in HSE06.", "The values leave out spin–orbit coupling.", "The remaining notes are on the crystal's structure and ground state.", "The gap in r²SCAN+rVV10 is typically 20 to 30% too narrow, by our tests.", "With spin–orbit coupling a gap in r²SCAN+rVV10 is usually too narrow, so it needn't be nearer the real one than the gap without."], "caution": "Some of these results are doubtful; see the notes after them.", "values": {"electronic_permittivity": 3.95, "refractive_index": 1.99, "principal_refractive_indices": [1.969, 1.995, 1.995], "birefringence": 0.027, "reflectance_below_the_gap": 0.109, "electronic_polarisability_Å3_per_formula_unit": 14.0, "electronic_permittivity_tensor": [[3.98, 0, 0], [0, 3.98, 0], [0, 0, 3.88]], "born_charges_e": [{"site": "Cs", "mean": 1.19, "tensor": [[1.17, 0, 0], [0, 1.17, 0], [0, 0, 1.25]]}, {"site": "Na", "mean": 0.96, "tensor": [[1.04, 0, 0], [0, 1.04, 0], [0, 0, 0.81]]}, {"site": "Te", "mean": -2.16, "tensor": [[-2.21, 0, 0], [0, -2.21, 0], [0, 0, -2.05]]}]}, "structure": {"origin_choice": 2, "cell": {"a": 5.278, "c": 8.508}, "sites": [["Cs", "2c", 0.25, 0.25, 0.3449], ["Na", "2a", 0.75, 0.25, 0], ["Te", "2c", 0.25, 0.25, 0.7998]], "relaxed_in": "r²SCAN+rVV10", "starting_structure": "a calculated one from the Materials Project"}, "ground_state": {"method": "r²SCAN+rVV10", "program": "dft", "energy_above_hull_meV_per_atom": 0, "magnetic_order": "none"}, "notes_on_the_results": {"notes": ["The field's k-mesh was a little too coarse. So HSE06's response is corrected by two thirds of the change that r²SCAN shows from that mesh to a converged one, since HSE06's electronic permittivity changed by about that share in our tests. Uncorrected, the mean electronic permittivity is 3.86.", "The remaining notes are on the crystal's structure and ground state.", "Learned potentials relaxed some other structures of this formula and put them higher, and DFT didn't calculate them, so one may still be lower."]}, "run_times": {"this_property": ["HSE06 single point (6 atoms, 16 k-points): 7 s on 16 vCPUs (Intel Xeon).", "HSE06 DFPT permittivity and Born charges with their ground state (6 atoms, 16 k-points): 2.1 min on 16 vCPUs (Intel Xeon).", "r²SCAN DFPT permittivity and Born charges with their ground state (6 atoms, 16 k-points): 45 s on 4 vCPUs (Intel Xeon).", "r²SCAN DFPT permittivity and Born charges with their ground state (6 atoms, 64 k-points, further k-points of its own for the field's response): 21 s on 4 vCPUs (AMD EPYC).", "Together these used 40 vCPU-minutes."]}}